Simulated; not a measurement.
{"formula": "Sb2Se3", "space_group": "R-3c", "property": "surface energy and band edges", "of": {"face": "(1 1 -2 6)", "termination": "Sb2Se, with 2 Se at 0.66 Å beneath it as cut"}, "method": {"name": "r²SCAN+rVV10 on a slab", "program": "dft"}, "notes": ["The cut isn't flat, but goes round some atoms.", "The cut breaks 9.7 Sb–Se (2.97 Å) bonds per nm², for the two new faces together.", "The slab is bare and stoichiometric. A learned potential (PET-OMat) chose its cut and starting positions, from which r²SCAN+rVV10 relaxed it, with its middle held.", "The values leave out spin–orbit coupling.", "The remaining notes are on the crystal's structure and ground state.", "The ground state's two gaps alone don't show whether spin–orbit coupling has inverted the bands."], "caution": "Some of these results are doubtful; see the notes after them.", "structure": {"cell": {"a": 7.324, "c": 19.223}, "sites": [["Sb", "12c", 0, 0, 0.1577], ["Se", "18e", 0.2922, 0, 0.25]], "relaxed_in": "r²SCAN+rVV10", "starting_structure": "a calculated one from the Alexandria database", "slab": {"atoms": 80, "thickness_A": 19.3, "surface_cell": {"a": 10.61, "b": 12.69, "gamma": 113.5}}}, "values": {"surface_energy_J_per_m2": null, "ionisation_energy_eV": null, "electron_affinity_eV": null}, "ground_state": {"method": "r²SCAN+rVV10", "program": "dft", "energy_above_hull_meV_per_atom": 115, "magnetic_order": "none"}, "notes_on_the_results": {"notes": ["More than 3.5 Å below the face, neighbouring atoms move 0.7 Å against each other as the slab relaxes, so it may no longer be a piece of this crystal. So its figures are unreliable, and none is given as a value.", "The remaining notes are on the crystal's structure and ground state.", "The crystal lies 115 meV per atom above another structure of this formula, a measured one (COD 1537807) in space group Pnma, whose strongest bonds, judged by their lengths, form chains.", "In r²SCAN+rVV10, a gap as narrow as this crystal's is often half the real one, or less."], "on_the_method": {"known_error": "None applies, since it gives no value."}}, "run_times": {"this_property": ["The learned potential PET-OMat, first guess at the structure, which DFT may not use (10 atoms): 9 s on 4 vCPUs (AMD EPYC).", "The learned potential PET-OMat, screening and relaxations of candidate slabs, 3 runs (at most 128 atoms): from 27 s (1 face) to 4.9 min (13 faces) on 16 vCPUs (AMD EPYC), summing to 6.4 min.", "r²SCAN+rVV10 relaxation in a fixed cell, 8 runs (cell with vacuum): from 12 s (20 atoms, 16 k-points, 5 steps) to 2.8 min (80 atoms, 6 k-points, 10 steps) on 16 vCPUs (AMD EPYC), summing to 7.0 min.", "r²SCAN+rVV10 single point, 7 runs (cell with vacuum): from 12 s (30 atoms, 16 k-points) to 94 s (80 atoms, 9 k-points) on 16 vCPUs (AMD EPYC), summing to 4.0 min.", "r²SCAN+rVV10 single point, 7 runs: from 16 s (10 atoms, 96 k-points) to 31 s (10 atoms, 126 k-points) on 4 vCPUs (AMD EPYC), summing to 2.5 min.", "r²SCAN+rVV10 single point with band energies, 4 runs (cell with vacuum): from 18 s (30 atoms, 16 k-points, bands at 8 k-points) to 3.1 min (80 atoms, 9 k-points, bands at 14 k-points) on 16 vCPUs (AMD EPYC), summing to 4.5 min.", "r²SCAN+rVV10 single point with band energies (10 atoms, 4×4×4 k-mesh, bands at 1 k-point): 10 s on 4 vCPUs (AMD EPYC).", "HSE06 single point with band energies, 4 runs (10 atoms, 4×4×4 k-mesh): from 42 s (bands at 4 k-points) to 53 s (bands at 11 k-points) on 16 vCPUs (AMD EPYC), summing to 3.1 min.", "HSE06 single point, 3 runs (9 k-points, cell with vacuum): from 35 s (20 atoms) to 1.9 min (30 atoms) on 16 vCPUs (AMD EPYC), summing to 3.1 min.", "Together these used 7.7 vCPU-hours.", "These runs were for 4 cuts of its faces together."]}}